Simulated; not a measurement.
{"material": "amorphous In₈₈W₁₂ oxide", "family": "amorphous oxide semiconductors", "design": {"base": "In", "second": "W", "second_percent": 12, "third": null, "third_percent": 0, "fourth": null, "fourth_percent": 0}, "nominal_atomic_percent": {"In": 32.84, "O": 62.69, "W": 4.48}, "method": "One cell of this glass, which learned potentials quenched from the melt and DFT then relaxed. One cell's values scatter about the glass's. Springs kept the hot anions from pairing. So fast a quench leaves more disorder than a real glass has, and the composition may really crystallise or unmix. VASP then calculated the cells in r²SCAN+rVV10 at one k-point, without spin. A cell counts as relaxed if no force is over 0.15 eV/Å. A learned potential proposes how the ions follow a strain or a field, and directions in which it slides are pinned. That can leave one cell's modulus a fifth too high. The moduli are Voigt's averages, an upper bound. Neighbours are counted within 1.32 times the cation's usual distance to its three nearest anions, and their means are over the cations. The mean bond length averages each kind of bond's median. The formation energy is from the elements' crystals and molecules, whose runs had their own cutoff and k-meshes, with no correction. The electrons' responses are plain r²SCAN's. The spectrum is of independent electrons on a finer mesh, with the empty bands raised by HSE06's shift. Tauc's line is fitted where α is 30,000 to 200,000 per cm, and no gap is given where it ends well below the cells' lowest transitions. The index is at 633 nm, from ε∞ in a finite field, with that spectrum's dispersion.", "check_against_measurements": {"summary": "Against measurements on dense films and bulk glasses of oxides and oxynitrides, this method's mean error, and its root-mean-square error in a change, were: density 1% low and 5% (45 cases); Young's modulus 18% low and 21% (29 cases); index 1% high and 3% (34 cases); dielectric constant κ 3% low and 37% (76 cases); Tauc gap 13% low and 23% (31 cases, and 1 with no value). Over amorphous materials of all sorts, they were 1% high and 2% for 50 bond lengths, and 1% high and 13% for 53 coordination numbers. No formation energy or thermal conductivity was compared.", "properties": {"density": {"bar": "met", "least_change_taken_as_resolved": "12%"}, "Young's modulus": {"bar": "missed, with an error in a change of 21% (23% among films), against a bar of 11% and 64% for predicting no change", "least_change_taken_as_resolved": "26%"}, "refractive index": {"bar": "missed, with an error in a change of 4.1% among films, against a bar of 3.5% and 19% for predicting no change", "least_change_taken_as_resolved": "7%"}, "dielectric constant κ": {"bar": "missed, with an error in a change of 37% (45% among films), against a bar of 15% and 90% for predicting no change", "least_change_taken_as_resolved": "57%"}, "mean bond length": {"bar": "missed, with an error in a change of 2.7% among films, against a bar of 2% and 22% for predicting no change", "least_change_taken_as_resolved": "4%"}, "mean coordination number": {"bar": "missed, with an error in a change of 13% (15% among films), against a bar of 10% and 69% for predicting no change", "least_change_taken_as_resolved": "17%"}}}, "atoms_in_the_cell": {"In": 32, "O": 60, "W": 4}, "density_g_per_cm3": 7.085, "mean_coordination": 5.694, "mean_bond_length_angstrom": 2.129, "formation_energy_ev_per_atom": -1.871, "static_dielectric_constant": 23.276, "tauc_gap_ev": 2.799, "hse06_gap_between_levels_at_gamma_ev": 2.748, "failures": ["It gave no elastic constants. They came out unstable, which this method's noise can cause."], "structure_from_the_learned_potential": {"cubic_cell_side_angstrom": 10.831, "positions_angstrom": {"In": [[7.069, 0.078, 10.757], [10.062, 2.453, 0.135], [8.238, 6.8, 6.15], [5.808, 8.038, 8.279], [9.274, 1.092, 8.217], [0.306, 5.174, 7.162], [5.957, 2.114, 7.818], [2.609, 10.411, 3.724], [7.447, 2.798, 2.547], [8.197, 8.943, 3.128], [3.853, 10.772, 10.222], [5.052, 7.94, 5.086], [10.818, 9.296, 5.889], [2.894, 6.18, 0.879], [8.301, 6.001, 2.591], [8.466, 3.363, 5.675], [4.02, 4.939, 7.255], [2.644, 7.735, 8.762], [1.974, 2.746, 9.222], [0.943, 1.821, 5.746], [7.248, 10.441, 5.899], [1.006, 10.468, 8.855], [10.809, 5.634, 10.585], [9.984, 0.646, 3.245], [5.007, 3.079, 10.618], [4.677, 2.072, 4.936], [3.497, 10.462, 6.92], [2.788, 2.733, 1.996], [10.576, 3.904, 3.199], [5.824, 0.196, 2.643], [5.764, 7.821, 0.552], [8.994, 8.52, 8.908]], "O": [[3.641, 6.47, 4.36], [8.201, 10.162, 7.823], [3.578, 9.329, 5.165], [9.835, 7.829, 7.036], [10.463, 9.347, 10.101], [9.002, 10.149, 4.711], [1.099, 7.805, 4.689], [4.573, 6.795, 2.084], [2.259, 5.424, 6.185], [1.263, 6.038, 8.802], [2.885, 1.203, 5.575], [3.924, 1.053, 3.038], [10.822, 0.31, 7.028], [4.116, 7.092, 10.212], [5.545, 1.123, 9.563], [2.108, 9.078, 2.179], [5.24, 3.49, 6.408], [0.919, 3.198, 7.357], [5.277, 9.948, 0.834], [6.841, 5.775, 10.729], [0.216, 5.17, 4.87], [10.134, 8.513, 1.968], [7.304, 7.606, 1.849], [2.149, 9.52, 10.382], [1.321, 2.58, 3.343], [6.602, 3.721, 9.125], [9.443, 2.344, 2.087], [4.271, 9.376, 8.578], [0.32, 0.097, 1.448], [3.215, 1.845, 0.177], [8.464, 1.37, 10.09], [9.199, 4.098, 9.817], [7.857, 1.903, 6.923], [9.013, 4.935, 6.94], [6.617, 1.694, 4.119], [1.176, 7.213, 0.459], [6.443, 4.695, 2.229], [6.683, 8.335, 6.374], [2.756, 0.84, 8.508], [3.934, 4.367, 1.233], [7.05, 6.264, 7.992], [8.403, 4.235, 3.834], [9.987, 2.266, 4.779], [1.782, 5.603, 2.778], [4.277, 6.976, 7.269], [5.432, 0.551, 6.448], [0.219, 1.489, 9.456], [9.866, 5.124, 1.628], [1.004, 3.746, 0.097], [9.166, 6.554, 9.58], [3.79, 3.794, 8.966], [0.727, 10.71, 4.436], [4.187, 3.868, 3.77], [6.16, 1.956, 1.199], [6.084, 6.045, 4.453], [8.749, 7.209, 4.227], [7.916, 10.738, 1.995], [1.706, 9.077, 7.401], [7.024, 8.767, 9.871], [6.236, 9.485, 4.034]], "W": [[5.03, 5.347, 3.158], [1.776, 6.199, 4.495], [7.75, 5.187, 9.363], [0.674, 9.17, 1.035]]}}, "structure_relaxed_by_dft": {"cubic_cell_side_angstrom": 10.796, "positions_angstrom": {"In": [[7.076, 0.023, 10.712], [10.092, 2.336, 0.187], [8.166, 6.7, 6.103], [5.8, 8.009, 8.24], [9.241, 1.092, 8.196], [0.231, 5.193, 7.152], [5.833, 2.11, 7.805], [2.582, 10.442, 3.688], [7.427, 2.836, 2.515], [8.154, 8.933, 3.149], [3.851, 10.723, 10.189], [5.035, 7.965, 5.044], [10.744, 9.245, 5.863], [2.878, 6.218, 0.899], [8.284, 6.002, 2.58], [8.21, 3.27, 5.625], [4.047, 4.915, 7.159], [2.653, 7.677, 8.696], [1.99, 2.741, 9.159], [0.899, 1.839, 5.737], [7.223, 10.438, 5.923], [1.003, 10.423, 8.815], [0.004, 5.556, 10.587], [9.922, 0.651, 3.249], [5.01, 3.057, 10.604], [4.645, 2.095, 4.884], [3.462, 10.434, 6.876], [2.654, 2.822, 1.904], [10.498, 3.895, 3.27], [5.804, 0.231, 2.624], [5.761, 7.779, 0.54], [8.988, 8.424, 8.854]], "O": [[3.64, 6.481, 4.363], [8.24, 10.074, 7.801], [3.551, 9.338, 5.115], [9.832, 7.677, 6.98], [10.415, 9.313, 10.07], [8.963, 10.125, 4.734], [1.114, 7.805, 4.665], [4.546, 6.827, 2.093], [2.244, 5.408, 6.171], [1.298, 5.958, 8.809], [2.858, 1.263, 5.577], [3.918, 1.103, 3.012], [10.78, 0.3, 6.999], [4.116, 7.049, 10.172], [5.556, 1.078, 9.55], [2.098, 9.099, 2.155], [5.359, 3.531, 6.312], [0.909, 3.228, 7.34], [5.278, 9.902, 0.84], [6.904, 5.734, 10.683], [0.175, 5.207, 4.883], [10.082, 8.54, 1.992], [7.281, 7.602, 1.852], [2.141, 9.479, 10.344], [1.29, 2.571, 3.355], [6.632, 3.657, 9.099], [9.412, 2.361, 2.106], [4.262, 9.341, 8.531], [0.293, 0.154, 1.4], [3.222, 1.844, 0.166], [8.476, 1.315, 10.089], [9.235, 4.032, 9.829], [7.761, 1.797, 6.934], [8.885, 4.814, 6.94], [6.645, 1.779, 4.148], [1.132, 7.207, 0.487], [6.411, 4.715, 2.213], [6.668, 8.322, 6.34], [2.757, 0.83, 8.472], [3.93, 4.393, 1.202], [7.039, 6.258, 7.989], [8.347, 4.265, 3.841], [9.879, 2.274, 4.804], [1.801, 5.558, 2.778], [4.26, 6.949, 7.234], [5.372, 0.565, 6.405], [0.246, 1.493, 9.402], [9.87, 5.126, 1.665], [1.082, 3.678, 0.189], [9.217, 6.468, 9.49], [3.889, 3.641, 8.804], [0.705, 10.69, 4.422], [4.136, 3.894, 3.759], [6.154, 1.953, 1.202], [6.085, 6.044, 4.457], [8.73, 7.205, 4.221], [7.914, 10.729, 2.013], [1.68, 9.019, 7.364], [7.029, 8.714, 9.841], [6.21, 9.507, 4.025]], "W": [[5.003, 5.364, 3.159], [1.768, 6.183, 4.494], [7.782, 5.111, 9.303], [0.651, 9.163, 1.019]]}}, "run_times": ["melt and quench on the learned potential PET-MAD-S 1.6 (with VASP's single points, to correct its pressure), 4 runs (96 to 101 atoms): 2,699 to 4,287 s each on 16 vCPUs (AMD EPYC).", "r²SCAN+rVV10 relaxation in VASP, 6 runs (96 to 101 atoms): 643 to 3,855 s each on 16 vCPUs (AMD EPYC, Intel Xeon).", "r²SCAN response to a field in VASP, 4 runs (96 to 101 atoms): 1,227 to 3,182 s each on 16 vCPUs (AMD EPYC).", "r²SCAN+rVV10 force constants in VASP, 4 runs (96 to 101 atoms): 648 to 1,571 s each on 16 vCPUs (AMD EPYC).", "r²SCAN+rVV10 elastic constants in VASP, with no result: 1,294 s on 16 vCPUs (AMD EPYC).", "HSE06 levels in VASP, 4 runs (96 to 101 atoms): 227 to 560 s each on 16 vCPUs (AMD EPYC, Intel Xeon).", "r²SCAN optical spectrum in VASP, 4 runs (96 to 101 atoms): 1,118 to 2,823 s each on 16 vCPUs (AMD EPYC).", "melt and quench on the learned potential PET-MAD-S 1.6, 2 runs (100 atoms): 2,614 to 3,240 s each on 16 vCPUs (AMD EPYC, Intel Xeon).", "r²SCAN+rVV10 elastic constants in VASP, 4 runs (100 to 101 atoms): 995 to 1,845 s each on 16 vCPUs (AMD EPYC)."]}